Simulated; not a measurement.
{"material": "amorphous La₀.₆Mg₀.₄O₀.₇₉N₀.₃₄ on GaN", "family": "amorphous insulators on GaN and silicon carbide", "design": {"channel": "GaN", "host": "La", "guest": "Mg", "share": 0.4, "nitrogen": 0.3}, "what": "one cell of amorphous La₀.₆Mg₀.₄O₀.₇₉N₀.₃₄", "formula": "La28Mg19N16O37", "method": "Quenched from the melt with the learned potential PET-MAD, which also gave the vibrations, and relaxed with its cell in r²SCAN (our DFT code). The gap with vibrations is from one snapshot, so its difference from the gap at rest is noisy. A gap is at Γ. It passes over one filled level for every 20 anions, and up to as many empty ones that are spread over fewer than ten atoms. The optical permittivity is from r²SCAN in VASP.", "check_against_measurements": {"summary": "Barriers for holes were compared with 18 photoemission values from three groups, mostly of simple oxides on GaN. A change of insulator within one group's values was 0.63 eV off, against 1.03 eV for predicting no change, but among the metal oxides alone it was hardly better than predicting no change. Barriers for electrons failed the same check (1.6 eV off, no better than no change), and oxynitrides, the interface's own dipole and the other properties are unchecked.", "properties": {"barrier for holes": {"bar": "missed, with an error in a change of 0.63 eV, where 0.5 was allowed and predicting no change gives 1.03", "least_change_taken_as_resolved": "0.65 eV"}}, "failed": {"barrier for electrons": "an error in a change of 1.63 eV, against a bar of 0.50 and 1.60 for predicting no change"}}, "known_limit": "Against 12 measured cases on GaN and SiC, ten of this method's conduction edges were within about 0.8 eV, as often high as low. MgO's was about 3 eV too low, and that of an oxide of Al and Ti 1.5 eV too high. So a change in the barrier for electrons between insulators was no better than predicting none.", "caveats": ["By our own rule, a cell is partly crystallised if its cations' strongest Bragg peak is over half a perfect crystal's. Glassy ones have 0.15 to 0.4 of it, and some lie between.", "The hybrid's gaps of these glasses can miss those of real films by about 2 eV either way. Silica's is 9.9 eV against a measured 8.9 (Afanas'ev and Stesmans, 2000), and MgO's barriers on GaN are 2.3 eV for holes and 0.1 for electrons, against a measured 1.2 and 2.8 (Supardan and colleagues, 2019)."], "quench_ps": 13.8, "partly_crystallised": false, "density_g_cm3": 5.031, "optical_permittivity_zz": 4.568, "gap_ev": {"r2scan": 2.115, "hse06": 2.777, "dielectric_dependent_pbe0": 3.272, "dielectric_dependent_pbe0_with_vibrations": 2.909}, "cations": {"La": {"anions_around": 5.357, "median_bond_angstrom": 2.451}, "Mg": {"anions_around": 3.947, "median_bond_angstrom": 1.993}}, "largest_force_left_ev_angstrom": 0.043, "structure_from_learned_potential": {"lattice_angstrom": [[11.904, 0.0, 0.0], [0.0, 11.904, 0.0], [0.0, 0.0, 11.904]], "sites_fractional": [["O", 0.4769, 0.0345, 0.3296], ["La", 0.7456, 0.1083, 0.9407], ["La", 0.2976, 0.1604, 0.8857], ["La", 0.2429, 0.374, 0.6599], ["Mg", 0.5036, 0.1507, 0.0368], ["O", 0.3186, 0.9484, 0.8821], ["Mg", 0.1099, 0.912, 0.5563], ["La", 0.8272, 0.4693, 0.9301], ["La", 0.7037, 0.4888, 0.6394], ["Mg", 0.9784, 0.4384, 0.6124], ["O", 0.1905, 0.2862, 0.9831], ["N", 0.4396, 0.6865, 0.309], ["La", 0.3803, 0.8646, 0.3993], ["La", 0.6371, 0.9763, 0.1941], ["O", 0.6988, 0.6121, 0.2517], ["O", 0.0409, 0.3091, 0.1675], ["O", 0.7509, 0.3461, 0.3559], ["O", 0.281, 0.5479, 0.8389], ["La", 0.3755, 0.2028, 0.3014], ["N", 0.0179, 0.4996, 0.9572], ["La", 0.6059, 0.7765, 0.6081], ["La", 0.2164, 0.6527, 0.5742], ["O", 0.9074, 0.1331, 0.665], ["O", 0.4959, 0.7523, 0.9103], ["N", 0.8889, 0.2597, 0.9481], ["Mg", 0.9314, 0.9691, 0.1824], ["O", 0.8575, 0.4016, 0.724], ["Mg", 0.8237, 0.9946, 0.6927], ["O", 0.4136, 0.6295, 0.6245], ["La", 0.8448, 0.8901, 0.4243], ["N", 0.2061, 0.8379, 0.2968], ["O", 0.6391, 0.8656, 0.3927], ["La", 0.2804, 0.7427, 0.9234], ["O", 0.6312, 0.6189, 0.4892], ["Mg", 0.4591, 0.9107, 0.9666], ["N", 0.8348, 0.9453, 0.8541], ["N", 0.6632, 0.1571, 0.5224], ["La", 0.2335, 0.9655, 0.1469], ["Mg", 0.055, 0.7569, 0.3349], ["Mg", 0.0819, 0.078, 0.3662], ["N", 0.9157, 0.0682, 0.3396], ["Mg", 0.0367, 0.3375, 0.9979], ["La", 0.301, 0.4538, 0.0351], ["O", 0.1398, 0.0669, 0.512], ["Mg", 0.2889, 0.713, 0.2169], ["O", 0.0837, 0.5539, 0.6756], ["La", 0.0267, 0.9304, 0.8839], ["O", 0.0722, 0.2959, 0.6865], ["O", 0.3541, 0.1422, 0.1083], ["La", 0.5106, 0.6798, 0.1112], ["O", 0.6046, 0.4071, 0.7971], ["N", 0.7847, 0.8579, 0.6072], ["Mg", 0.6139, 0.2957, 0.4376], ["N", 0.2517, 0.4744, 0.4853], ["O", 0.4814, 0.9417, 0.5739], ["N", 0.0102, 0.7851, 0.5025], ["O", 0.0884, 0.7365, 0.8738], ["N", 0.3316, 0.1978, 0.6829], ["N", 0.5038, 0.4951, 0.0232], ["La", 0.8622, 0.2476, 0.1666], ["N", 0.4754, 0.214, 0.8826], ["N", 0.2373, 0.6326, 0.0802], ["O", 0.8055, 0.4296, 0.1259], ["Mg", 0.1094, 0.5659, 0.8352], ["O", 0.5031, 0.3463, 0.3292], ["La", 0.4937, 0.5756, 0.8082], ["La", 0.3213, 0.9896, 0.675], ["La", 0.128, 0.4276, 0.3301], ["Mg", 0.187, 0.2366, 0.1419], ["N", 0.6832, 0.6553, 0.7552], ["La", 0.6221, 0.4207, 0.1862], ["Mg", 0.6094, 0.7062, 0.3523], ["O", 0.8042, 0.054, 0.1181], ["La", 0.853, 0.205, 0.4792], ["O", 0.6276, 0.2581, 0.0744], ["La", 0.4474, 0.5184, 0.4485], ["O", 0.0558, 0.9584, 0.073], ["O", 0.9082, 0.8081, 0.241], ["La", 0.714, 0.7949, 0.9119], ["Mg", 0.5571, 0.3491, 0.942], ["O", 0.3747, 0.8327, 0.094], ["La", 0.9142, 0.7139, 0.6591], ["N", 0.5867, 0.0046, 0.0128], ["Mg", 0.5821, 0.0198, 0.4681], ["O", 0.8376, 0.6743, 0.0128], ["O", 0.6609, 0.8023, 0.1188], ["O", 0.544, 0.3851, 0.562], ["O", 0.9766, 0.3775, 0.4504], ["Mg", 0.077, 0.1325, 0.6457], ["O", 0.0262, 0.5925, 0.2845], ["O", 0.1168, 0.9869, 0.7203], ["O", 0.8693, 0.5625, 0.552], ["La", 0.5316, 0.2341, 0.6896], ["La", 0.848, 0.5213, 0.3662], ["La", 0.0299, 0.6468, 0.0771], ["O", 0.1932, 0.1251, 0.2634], ["Mg", 0.9269, 0.2633, 0.7746], ["O", 0.2753, 0.3567, 0.215], ["O", 0.2613, 0.8441, 0.5625], ["Mg", 0.7897, 0.7174, 0.1638]]}, "structure_after_r2scan": {"lattice_angstrom": [[12.119, -0.085, -0.025], [-0.085, 11.801, -0.061], [-0.025, -0.061, 11.925]], "sites_fractional": [["O", 0.4729, 0.0354, 0.334], ["La", 0.7577, 0.1126, 0.9511], ["La", 0.272, 0.1626, 0.8806], ["La", 0.2561, 0.3395, 0.6609], ["Mg", 0.4899, 0.1674, 0.0206], ["O", 0.3163, 0.953, 0.8768], ["Mg", 0.1171, 0.895, 0.5424], ["La", 0.8196, 0.4574, 0.9453], ["La", 0.7114, 0.4839, 0.6381], ["Mg", 0.9762, 0.462, 0.5862], ["O", 0.181, 0.2811, 0.9951], ["N", 0.4374, 0.6838, 0.3081], ["La", 0.3742, 0.8579, 0.3971], ["La", 0.6135, 0.9845, 0.1814], ["O", 0.6974, 0.6211, 0.2454], ["O", 0.0385, 0.3156, 0.1762], ["O", 0.7515, 0.3476, 0.3664], ["O", 0.2702, 0.5615, 0.8149], ["La", 0.3765, 0.2033, 0.3002], ["N", 0.0094, 0.4952, 0.9536], ["La", 0.6066, 0.7724, 0.6047], ["La", 0.2412, 0.633, 0.6136], ["O", 0.9142, 0.1206, 0.668], ["O", 0.4927, 0.7538, 0.9031], ["N", 0.8871, 0.2655, 0.9373], ["Mg", 0.9302, 0.9792, 0.1837], ["O", 0.8737, 0.3635, 0.6662], ["Mg", 0.8206, 0.9911, 0.6987], ["O", 0.4344, 0.6254, 0.63], ["La", 0.8371, 0.9091, 0.4202], ["N", 0.2028, 0.837, 0.2896], ["O", 0.6368, 0.8696, 0.3853], ["La", 0.2789, 0.7386, 0.9233], ["O", 0.6286, 0.6149, 0.484], ["Mg", 0.4551, 0.915, 0.9579], ["N", 0.8366, 0.9426, 0.8594], ["N", 0.6635, 0.1543, 0.5318], ["La", 0.2322, 0.9703, 0.1482], ["Mg", 0.0469, 0.7652, 0.327], ["Mg", 0.0861, 0.088, 0.3784], ["N", 0.9234, 0.0904, 0.3464], ["Mg", 0.0303, 0.3346, 0.0041], ["La", 0.3104, 0.4402, 0.0303], ["O", 0.1525, 0.0566, 0.5193], ["Mg", 0.2861, 0.7103, 0.2123], ["O", 0.0661, 0.5666, 0.6747], ["La", 0.0246, 0.9239, 0.8881], ["O", 0.1102, 0.2389, 0.7376], ["O", 0.3592, 0.1367, 0.1135], ["La", 0.5086, 0.687, 0.1097], ["O", 0.6366, 0.3923, 0.8059], ["N", 0.7789, 0.8614, 0.6027], ["Mg", 0.6153, 0.2912, 0.4419], ["N", 0.2601, 0.464, 0.499], ["O", 0.4799, 0.9318, 0.5737], ["N", 0.9914, 0.8023, 0.4851], ["O", 0.0873, 0.734, 0.8915], ["N", 0.3573, 0.1793, 0.6668], ["N", 0.5112, 0.5066, 0.0243], ["La", 0.8683, 0.2468, 0.2069], ["N", 0.4202, 0.2734, 0.8961], ["N", 0.2409, 0.6241, 0.0743], ["O", 0.8109, 0.4302, 0.1449], ["Mg", 0.0986, 0.5656, 0.833], ["O", 0.5102, 0.346, 0.3317], ["La", 0.5045, 0.574, 0.8098], ["La", 0.3208, 0.981, 0.669], ["La", 0.137, 0.442, 0.3312], ["Mg", 0.1786, 0.2404, 0.1526], ["N", 0.6804, 0.6475, 0.7555], ["La", 0.6231, 0.4237, 0.1882], ["Mg", 0.6076, 0.7075, 0.3501], ["O", 0.7942, 0.0617, 0.1342], ["La", 0.8535, 0.2191, 0.5049], ["O", 0.62, 0.2691, 0.0635], ["La", 0.4515, 0.5132, 0.4509], ["O", 0.0539, 0.9788, 0.0745], ["O", 0.9036, 0.8201, 0.2379], ["La", 0.7155, 0.7896, 0.9062], ["Mg", 0.5562, 0.3616, 0.9418], ["O", 0.3781, 0.8409, 0.0934], ["La", 0.9198, 0.7297, 0.6439], ["N", 0.5776, 0.0239, 0.9934], ["Mg", 0.5777, 0.0166, 0.4694], ["O", 0.8358, 0.6761, 0.0125], ["O", 0.6591, 0.8133, 0.1074], ["O", 0.5478, 0.3795, 0.5709], ["O", 0.9852, 0.3869, 0.4364], ["Mg", 0.0728, 0.098, 0.6539], ["O", 0.0253, 0.5982, 0.2809], ["O", 0.106, 0.9466, 0.7125], ["O", 0.8622, 0.5711, 0.5417], ["La", 0.5415, 0.2277, 0.6945], ["La", 0.8487, 0.5294, 0.3519], ["La", 0.0294, 0.6405, 0.0736], ["O", 0.1945, 0.1291, 0.2714], ["Mg", 0.9442, 0.2584, 0.772], ["O", 0.2773, 0.3619, 0.2138], ["O", 0.261, 0.8223, 0.5561], ["Mg", 0.7864, 0.7314, 0.1593]]}, "run_times": ["r²SCAN and HSE06 on the channel's crystal in our DFT code (4 atoms): 11 s on 16 vCPUs (Intel Xeon).", "melt, quench and vibrations of the glass with PET-MAD, 6 runs (100 atoms): 1,719 to 1,904 s each on 4 vCPUs (AMD EPYC).", "r²SCAN relaxation of the glass in our DFT code, 6 runs (100 atoms): 181 to 784 s each on 16 vCPUs (AMD EPYC, Intel Xeon).", "levels of the glass in our DFT code, once with HSE06 and twice with dielectric-dependent PBE0, 6 runs (100 atoms): 412 to 674 s each on 16 vCPUs (AMD EPYC, Intel Xeon).", "melt and quench of the insulator on the channel with PET-MAD, 10 runs (293 atoms): 895 to 1,845 s each on 16 vCPUs (AMD EPYC, Intel Xeon).", "r²SCAN relaxation of the stack in our DFT code, 10 runs (383 atoms): 543 to 1,106 s each on 16 vCPUs (AMD EPYC, Intel Xeon)."]}